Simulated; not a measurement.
{"formula": "Be2Ge2AsP3", "space_group": "C2", "property": "Bader charges", "method": {"name": "r²SCAN, with Bader's analysis of the density", "program": "our DFT code", "known_error": "In our tests on over 100 crystals, our DFT code's and VASP's mean charges of an element differed by 0.01 e in the median, and by about 0.3 e at most, in perchlorates, where our DFT code's match a calculation with all the electrons."}, "notes": ["A Bader charge is not an oxidation state: in a salt it's usually smaller, and in an alloy it also counts how the atoms share the space.", "Our own script averages the atoms' charges, and gives any maximum of the density on a bond between two like atoms of a non-metal or metalloid to those atoms."], "values": {"mean_charges_e": {"Be": 1.59, "Ge": 0.69, "As": -1.0, "P": -1.19}, "mean_basin_volumes_Å3": {"Be": 2.4, "Ge": 16.7, "As": 27.4, "P": 26.2}}, "structure": {"cell": {"a": 11.728, "b": 5.24, "c": 5.245, "beta": 116.52}, "sites": [["Be", "4c", 0.1283, 0, 0.87], ["Ge", "4c", 0.1265, 0.5129, 0.3815], ["As", "2a", 0, 0.2268, 0], ["P", "2b", 0, 0.7833, 0.5], ["P", "4c", 0.25, 0.2571, 0.7737]], "relaxed_in": "r²SCAN", "starting_structure": "a calculated one from the Open Quantum Materials Database"}, "ground_state": {"method": "r²SCAN", "program": "our DFT code", "energy_above_hull_meV_per_atom": 4, "magnetic_order": "none"}, "notes_on_the_results": {"notes": ["The remaining notes are on the crystal's structure and ground state.", "At its size, the gap in r²SCAN is typically 20 to 40% too narrow, by our tests, and can be under half the real one."]}, "run_times": {"this_property": ["Our DFT code, r²SCAN single point with Bader charges (8 atoms, 245 k-points): 15 s on 4 vCPUs (AMD EPYC)."]}}